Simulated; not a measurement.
{"material": "LaPt₂ on CdTe(110)", "family": "metallic compounds on III–V and II–VI semiconductors", "design": {"semiconductor": "CdTe", "face": "(110)", "contact": "LaPt2"}, "name": "LaPt₂ on CdTe(110)", "semiconductor": "CdTe", "semiconductor_face": "(110)", "contact": "LaPt2", "contact_structure": "relaxed from COD 1523578", "contact_space_group": "Fd-3m", "spin": "none, so any magnetic order is left out", "terminating_element": null, "segregated_element": null, "method": "Periodic cells of alternating semiconductor and contact, each with two interfaces and its own orientation of the contact, which takes the strain. The learned potential PET-MAD chose each cell's endings and arrangement. Our DFT code then relaxed all but the semiconductor's middle in r²SCAN (PAW, 480 eV). A barrier joins r²SCAN's Fermi level to the bulk's HSE06 band edges through the electrostatic potential in that middle, with spin–orbit coupling in the valence edge. It and the interface energy are means of the cell's two interfaces. The interface energy is against the bulk semiconductor and the strained contact, whose strain energy is the learned potential's, at the chemical potentials given, which are in the middle of any range that is left free, and against the pure element for any added atoms. That with no reservoir has each cell at the potentials that favour it least, of those that the two crystals allow. A relaxation has settled once its forces are under 0.12 eV/Å and the next step promises under 0.03 eV, or once they are under 0.35 eV/Å and two steps have gained under 0.03 eV.", "check_against_measurements": {"summary": "This method failed its comparison with measurements on such contacts. Against 47 published barriers of cleanly laid contacts on III–V crystals, nearly all pure metals and two on an antimony-covered face, it was 0.30 eV off (root mean square), and 0.19 eV too low on average. The difference between two contacts on one crystal was 0.22 eV off, which is worse than the 0.17 eV of predicting none, though the difference between two semiconductors under one metal did beat that. These compounds, the ordered alloys and interface energies are unchecked. So these values are this method's, and aren't known to be a real contact's.", "properties": {}}, "notes": ["every interface is clean and at 0 K; the search lets the outer 3 to 4 Å of each crystal mix, which for a reactive metal can take up most or all of the contact, as that may be only 11 Å thick", "the search is short and can miss the lowest arrangement, and the barriers have no image lowering or band bending", "the k-mesh is shifted to leave out the zone's centre, so states at a band's very edge aren't sampled; a negative barrier means that the Fermi level lies in the band, and its size is rough", "VASP supplied the band edges' small steps from the k-mesh to the true extrema, and the spin–orbit shift", "the comparison with measurements above has no II–VI crystal; in a separate one, electron barriers on ZnS, ZnTe and CdTe were nearly 0.4 eV too low"], "caution": "Some of these results are doubtful; see the notes after them.", "electron_barrier_eV": 0.14, "hole_barrier_eV": 1.1, "hse06_band_gap_eV": 1.24, "interface_energy_J_per_m2": -0.09, "interface_energy_with_no_reservoir_J_per_m2": 0.69, "values_are": "means over the cells", "cells_without_a_result": 0, "barrier_standard_error_eV": 0.14, "barrier_standard_error_is": "from the 0.14 eV by which such a contact's cells usually scatter", "chemical_potentials_against_the_elements_eV": {"Cd": -0.57, "Te": -0.57, "La": -1.74, "Pt": -0.87}, "cells": [{"contact_face": "(110)", "contact_strains_percent": [2.7, 2.7], "area_angstrom2": 91.3, "formula": "Cd30La24Pt43Te38", "electron_barrier_eV": 0.14, "hole_barrier_eV": 1.1, "interface_energy_J_per_m2": -0.09, "k_mesh": [4, 2, 1], "largest_force_eV_per_angstrom": 0.107, "relaxation_settled": true, "thickest_mixed_layer_angstrom": 1.4, "contact_atoms": 67, "contact_atoms_over_3.6_angstrom_from_the_semiconductors": 46, "structure_from_the_learned_potential": {"lattice_angstrom": [[4.639, 6.561, 0.0], [-9.278, 6.561, 0.0], [2.724, 1.499, 43.037]], "species": ["Pt", "La", "Pt", "Pt", "Pt", "La", "La", "La", "Pt", "Pt", "Pt", "Pt", "Pt", "Pt", "La", "La", "Pt", "Pt", "Te", "Te", "La", "Te", "La", "Cd", "Te", "Te", "Te", "Te", "Te", "Cd", "Cd", "Cd", "Te", "Te", "Te", "Cd", "Cd", "Cd", "Te", "Te", "Te", "Cd", "Cd", "Cd", "Te", "Te", "Te", "Cd", "Cd", "Cd", "Te", "Te", "Te", "Cd", "Cd", "Cd", "Te", "Te", "Te", "Cd", "Cd", "Cd", "Te", "Te", "Te", "Cd", "Cd", "Cd", "Te", "Te", "Te", "Cd", "Cd", "Cd", "Te", "Cd", "Cd", "Te", "Cd", "Te", "Cd", "Cd", "Te", "Te", "Te", "La", "Te", "Te", "Te", "La", "La", "Pt", "La", "Pt", "Pt", "La", "Pt", "Pt", "Pt", "Pt", "La", "Pt", "La", "Pt", "Pt", "Pt", "La", "Pt", "Pt", "Pt", "Pt", "Pt", "Pt", "Pt", "Pt", "La", "La", "La", "La", "Pt", "Pt", "Pt", "Pt", "Pt", "Pt", "Pt", "Pt", "La", "La", "La", "La", "Pt", "Pt", "Pt", "Pt"], "cartesian_positions_angstrom": [[-1.011, 2.88, -17.151], [-4.43, 11.12, -17.057], [-7.825, 7.63, -17.007], [-3.148, 4.623, -17.008], [-5.46, 6.14, -16.929], [-2.562, 8.062, -16.913], [1.061, 7.874, -16.647], [1.246, 3.728, -15.658], [-0.944, 5.818, -15.721], [-5.514, 8.516, -15.6], [3.747, 7.082, -15.549], [-0.81, 10.357, -15.509], [-3.174, 9.606, -14.485], [-5.521, 11.138, -14.368], [-7.401, 6.175, -14.203], [-3.431, 5.682, -14.192], [1.504, 6.166, -14.116], [-0.838, 8.022, -14.095], [-0.116, 2.091, -13.29], [-5.089, 8.169, -12.991], [1.524, 8.484, -12.296], [-0.473, 5.9, -12.221], [2.244, 3.92, -11.869], [-2.008, 9.56, -11.972], [-4.111, 11.618, -11.459], [-4.371, 4.664, -11.306], [-2.364, 8.276, -9.369], [-6.891, 8.399, -9.317], [2.365, 8.027, -9.256], [-4.654, 6.621, -9.202], [-9.073, 6.618, -9.123], [-0.122, 6.645, -9.171], [-4.651, 4.913, -6.952], [-4.595, 11.467, -6.904], [-0.043, 4.882, -6.998], [-2.305, 9.809, -6.969], [-6.939, 9.88, -6.903], [-2.37, 3.234, -6.985], [-2.32, 8.201, -4.639], [-6.959, 8.201, -4.639], [-2.32, 1.64, -4.639], [-4.639, 6.561, -4.639], [-9.278, 6.561, -4.639], [0.0, 6.561, -4.639], [-4.639, 4.92, -2.32], [-4.639, 11.481, -2.32], [0.0, 4.92, -2.32], [-2.32, 9.841, -2.32], [-6.959, 9.841, -2.32], [-2.32, 3.28, -2.32], [-2.32, 8.201, 0.0], [-6.959, 8.201, 0.0], [-2.32, 1.64, 0.0], [-4.639, 6.561, 0.0], [-9.278, 6.561, 0.0], [0.0, 6.561, 0.0], [-4.639, 4.92, 2.32], [-4.639, 11.481, 2.32], [0.0, 4.92, 2.32], [-2.32, 9.841, 2.32], [-6.959, 9.841, 2.32], [-2.32, 3.28, 2.32], [-2.32, 8.201, 4.639], [-6.959, 8.201, 4.639], [-2.32, 1.64, 4.639], [-4.639, 6.561, 4.639], [-9.278, 6.561, 4.639], [0.0, 6.561, 4.639], [-4.666, 4.973, 7.011], [-4.608, 11.471, 6.988], [0.008, 4.904, 6.926], [-2.286, 9.785, 7.038], [-6.92, 9.868, 6.898], [-2.361, 3.377, 6.83], [-6.994, 8.058, 9.096], [-0.075, 6.569, 9.173], [-4.521, 6.654, 9.299], [2.192, 8.268, 9.098], [4.452, 6.579, 9.279], [-2.247, 8.341, 9.582], [-6.621, 9.868, 11.072], [-2.62, 3.475, 11.245], [0.0, 4.681, 11.445], [-4.87, 11.85, 11.744], [-4.546, 5.457, 11.909], [-1.833, 6.996, 12.666], [1.295, 8.254, 13.306], [-7.26, 8.515, 13.893], [-2.836, 9.866, 13.98], [2.118, 5.192, 14.032], [-5.654, 5.978, 15.143], [-2.799, 7.389, 15.323], [-0.96, 2.629, 15.326], [-5.036, 9.225, 15.397], [-0.483, 5.757, 15.5], [-0.194, 8.701, 16.126], [-2.912, 5.036, 16.494], [2.021, 6.71, 16.588], [-2.761, 10.281, 16.634], [-7.347, 8.617, 16.638], [-5.569, 11.082, 17.645], [-0.349, 1.215, 17.949], [-4.006, 7.723, 18.021], [-5.124, 4.531, 17.979], [-2.613, 2.776, 17.983], [-7.337, 6.186, 18.043], [0.043, 4.819, 18.111], [2.011, 6.89, 19.343], [-2.824, 10.259, 19.307], [-2.828, 5.159, 19.39], [-7.348, 8.661, 19.281], [-0.472, 6.015, 20.78], [-5.072, 9.387, 20.689], [-2.812, 7.652, 20.774], [1.946, 4.464, 20.704], [-4.506, 12.632, 20.61], [-0.114, 9.036, 20.219], [-1.136, 2.751, 20.698], [-5.645, 6.013, 20.663], [-2.793, 5.209, 22.079], [-7.386, 8.568, 21.991], [-2.726, 10.127, 22.015], [1.861, 6.917, 22.024], [-5.092, 4.408, 23.398], [-0.45, 1.196, 23.318], [-7.434, 6.073, 23.204], [-2.774, 2.784, 23.425], [0.149, 4.393, 23.37], [-4.501, 7.697, 23.439], [-0.964, 7.748, 23.397], [-5.545, 11.154, 23.572], [-2.802, 10.088, 24.725], [1.902, 6.861, 24.696], [-7.447, 8.484, 24.696], [-2.732, 5.232, 24.77]]}, "structure_relaxed_in_r2scan": {"lattice_angstrom": [[4.639, 6.561, 0.0], [-9.278, 6.561, 0.0], [2.776, 1.5, 43.022]], "species": ["Pt", "La", "Pt", "Pt", "Pt", "La", "La", "La", "Pt", "Pt", "Pt", "Pt", "Pt", "Pt", "La", "La", "Pt", "Pt", "Te", "Te", "La", "Te", "La", "Cd", "Te", "Te", "Te", "Te", "Te", "Cd", "Cd", "Cd", "Te", "Te", "Te", "Cd", "Cd", "Cd", "Te", "Te", "Te", "Cd", "Cd", "Cd", "Te", "Te", "Te", "Cd", "Cd", "Cd", "Te", "Te", "Te", "Cd", "Cd", "Cd", "Te", "Te", "Te", "Cd", "Cd", "Cd", "Te", "Te", "Te", "Cd", "Cd", "Cd", "Te", "Te", "Te", "Cd", "Cd", "Cd", "Te", "Cd", "Cd", "Te", "Cd", "Te", "Cd", "Cd", "Te", "Te", "Te", "La", "Te", "Te", "Te", "La", "La", "Pt", "La", "Pt", "Pt", "La", "Pt", "Pt", "Pt", "Pt", "La", "Pt", "La", "Pt", "Pt", "Pt", "La", "Pt", "Pt", "Pt", "Pt", "Pt", "Pt", "Pt", "Pt", "La", "La", "La", "La", "Pt", "Pt", "Pt", "Pt", "Pt", "Pt", "Pt", "Pt", "La", "La", "La", "La", "Pt", "Pt", "Pt", "Pt"], "cartesian_positions_angstrom": [[-1.01, 2.844, -17.167], [-4.387, 11.117, -17.079], [-7.868, 7.619, -17.015], [-3.179, 4.551, -16.97], [-5.46, 6.162, -16.921], [-2.618, 8.038, -16.919], [1.028, 7.872, -16.681], [1.248, 3.752, -15.688], [-0.981, 5.82, -15.711], [-5.549, 8.57, -15.62], [3.676, 6.993, -15.626], [-0.811, 10.366, -15.508], [-3.19, 9.604, -14.498], [-5.54, 11.131, -14.31], [-7.442, 6.202, -14.241], [-3.466, 5.652, -14.189], [1.483, 6.192, -14.122], [-0.838, 8.025, -14.098], [-0.072, 2.108, -13.272], [-5.105, 8.135, -13.006], [1.538, 8.474, -12.329], [-0.467, 5.887, -12.167], [2.227, 3.923, -11.869], [-1.928, 9.616, -12.029], [-4.094, 11.573, -11.461], [-4.291, 4.652, -11.235], [-2.34, 8.313, -9.358], [-6.87, 8.364, -9.303], [2.399, 8.043, -9.247], [-4.603, 6.636, -9.201], [-9.062, 6.595, -9.158], [-0.099, 6.658, -9.21], [-4.638, 4.919, -6.931], [-4.6, 11.47, -6.894], [-0.03, 4.894, -6.993], [-2.302, 9.821, -6.98], [-6.939, 9.867, -6.931], [-2.354, 3.246, -6.998], [-2.32, 8.201, -4.639], [-6.959, 8.201, -4.639], [-2.32, 1.64, -4.639], [-4.639, 6.561, -4.639], [-9.278, 6.561, -4.639], [0.0, 6.561, -4.639], [-4.639, 4.92, -2.32], [-4.639, 11.481, -2.32], [0.0, 4.92, -2.32], [-2.32, 9.841, -2.32], [-6.959, 9.841, -2.32], [-2.32, 3.28, -2.32], [-2.32, 8.201, 0.0], [-6.959, 8.201, 0.0], [-2.32, 1.64, 0.0], [-4.639, 6.561, 0.0], [-9.278, 6.561, 0.0], [0.0, 6.561, 0.0], [-4.639, 4.92, 2.32], [-4.639, 11.481, 2.32], [0.0, 4.92, 2.32], [-2.32, 9.841, 2.32], [-6.959, 9.841, 2.32], [-2.32, 3.28, 2.32], [-2.32, 8.201, 4.639], [-6.959, 8.201, 4.639], [-2.32, 1.64, 4.639], [-4.639, 6.561, 4.639], [-9.278, 6.561, 4.639], [0.0, 6.561, 4.639], [-4.661, 4.988, 7.004], [-4.614, 11.479, 6.974], [0.001, 4.904, 6.914], [-2.287, 9.8, 7.033], [-6.926, 9.866, 6.923], [-2.369, 3.368, 6.851], [-6.997, 8.054, 9.094], [-0.096, 6.557, 9.193], [-4.512, 6.661, 9.328], [2.18, 8.259, 9.097], [4.443, 6.571, 9.301], [-2.252, 8.364, 9.538], [-6.634, 9.826, 11.137], [-2.648, 3.465, 11.274], [-0.022, 4.663, 11.418], [-4.869, 11.833, 11.734], [-4.557, 5.456, 11.898], [-1.824, 7.005, 12.637], [1.317, 8.194, 13.318], [-7.342, 8.425, 13.843], [-2.816, 9.857, 13.99], [2.161, 5.111, 14.118], [-5.648, 6.002, 15.184], [-2.808, 7.387, 15.274], [-0.948, 2.614, 15.373], [-5.041, 9.243, 15.462], [-0.484, 5.733, 15.519], [-0.197, 8.69, 16.136], [-2.909, 5.078, 16.508], [2.055, 6.711, 16.623], [-2.736, 10.334, 16.615], [-7.385, 8.573, 16.616], [-5.535, 11.07, 17.701], [-0.362, 1.211, 17.966], [-3.996, 7.741, 18.045], [-5.102, 4.528, 17.996], [-2.658, 2.788, 17.977], [-7.353, 6.19, 18.065], [0.07, 4.808, 18.148], [1.985, 6.93, 19.374], [-2.782, 10.235, 19.308], [-2.804, 5.198, 19.37], [-7.371, 8.699, 19.251], [-0.47, 6.026, 20.787], [-5.085, 9.391, 20.676], [-2.786, 7.652, 20.757], [1.958, 4.466, 20.718], [-4.496, 12.64, 20.616], [-0.076, 9.081, 20.306], [-1.119, 2.747, 20.702], [-5.66, 6.026, 20.671], [-2.802, 5.21, 22.075], [-7.395, 8.55, 21.945], [-2.742, 10.119, 22.006], [1.866, 6.903, 22.048], [-5.093, 4.394, 23.356], [-0.449, 1.215, 23.322], [-7.448, 6.068, 23.205], [-2.798, 2.789, 23.405], [0.155, 4.384, 23.35], [-4.49, 7.73, 23.392], [-0.976, 7.711, 23.423], [-5.564, 11.15, 23.518], [-2.812, 10.11, 24.705], [1.878, 6.88, 24.699], [-7.407, 8.459, 24.636], [-2.757, 5.249, 24.774]]}}], "notes_on_the_results": {"notes": ["in cell 1 the two interfaces together are rich in the semiconductor's anions, as the search could choose among a face's endings and add atoms; a real contact with fewer to draw on could have another barrier", "a negative interface energy may mean that the two crystals gain by reacting, or may come from where a free chemical potential was put in its range. The barrier is that of the arrangements found, and another search could give a different one", "the search could add or remove atoms at the chemical potentials given, as if from a reservoir, and the interface energy includes what that gained; had the two crystals been their only source, with pure elements left over, the same cells would give 0.69 J/m², or less if those elements reacted in turn", "the calculated gap is 0.2 to 0.4 eV narrower than the measured one"]}, "run_times": ["structure search with the learned potential PET-MAD (135 atoms): 455 s on 16 vCPUs (Intel Xeon).", "r²SCAN relaxation in our DFT code (135 atoms): 324 s on 16 vCPUs (AMD EPYC).", "r²SCAN single point in our DFT code (135 atoms): 283 s on 60 vCPUs (AMD EPYC)."]}